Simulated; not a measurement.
{"title": "First ligand exchange, on hydroxylated α-Al₂O₃(0001), with 5.1 terminal OH and 5.1 bridging OH per nm²: WF₆ binds at O–H and loses F as HF", "sort": "first ligand exchange", "process": "Steps of this sort occur in a precursor's half-cycle of atomic layer deposition. These molecules and this surface are one of many combinations that were calculated for comparison, and need not be a working process.", "equation": "O–H* + WF₆ → O–WF₅* + HF", "notation": "A star marks what is bound to the surface.", "surface": "hydroxylated α-Al₂O₃(0001), with 5.1 terminal OH and 5.1 bridging OH per nm²", "molecules": ["WF₆, tungsten hexafluoride", "HF, hydrogen fluoride"], "series": [{"series": "on several surfaces: WF₆ binds at X–H and loses F as HF", "what_changes": "the surface", "here": "hydroxylated α-Al₂O₃(0001), with 5.1 terminal OH and 5.1 bridging OH per nm²"}], "method": {"slab": "The slab was cut from the bulk crystal, with 4 Al–O₃–Al layers, of which the lowest is held. Water was split on it, at places that were sought with the learned potential PET-MAD and ranked in r²SCAN+rVV10. Its back has the same ending, which is held too. The cell has r²SCAN+rVV10's own lattice constants. For this record DFT relaxed all but the 56 held atoms of the slab's 182 (Al₅₆H₂₈O₉₈), in a periodic cell of 12.58 by 12.58 Å at 120° (1.37 nm²) that is 27.5 Å high. Any DFT that went into making the slab beforehand, as for its lattice constants, was done in our DFT code, another plane-wave PAW code.", "dft": "Plane-wave PAW DFT in VASP 6.6.1, with a cutoff of 500 eV, the Γ point alone, Gaussian smearing of 0.01 eV and a dipole correction. Each gas is one molecule in a box, at the same cutoff. The PAW datasets are VASP's Al, F_GW_new, H_GW, O_GW_new and W_sv_GW, whose projectors are applied in real space on slabs. Structures were converged on r²SCAN+rVV10's own forces, to 0.03 eV/Å unless a doubt says otherwise, by our optimiser, in which a learned potential only chooses the next point. Each energy is then a single point from a fresh start, with its total moment held at a whole number. Where a closed shell on a slab had orbitals that polarise easily, or a narrow gap, a start with opposed moments was tried too, and a triplet if that won, if the gap was narrow or, in r²SCAN+rVV10, if one atom had filled and empty levels close together. A molecule with a small gap was tried at other total moments. Other methods began from r²SCAN+rVV10's moments, and on a slab kept an open shell's total. The lowest state is given, and that search can miss a lower one. The values in HSE06-D3(BJ), rev-vdW-DF2 and RPBE are such single points on r²SCAN+rVV10's structures, and not those methods' own minima or saddles. RPBE has no dispersion term, so can put a state that dispersion binds, as it does a large adsorbed molecule, far too high. Short launches in RPBE start each run, seed its spins, and print the charges of r²SCAN+rVV10's orbitals, which they then hold still. Their energies and forces, of which VASP can warn, aren't used.", "search": "Paths were searched with the potential PET-MAD (PET-MAD-S 1.6, learned from r²SCAN without spin), with D3(BJ) added. From 26 choices of reacting atoms it relaxed 224 poses with the bonds half made, tried to climb from 32 of them to saddles, and drove the bonds from 20 other starts, and found 23 paths, repeats included. The choices were of these sorts: at an OH bonded to one Al, with that group's own hydrogen; at an OH bonded to three Al, with that group's own hydrogen; at an OH bonded to three Al, with the proton of a neighbour, an OH bonded to one Al; at an OH bonded to one Al, with the proton of a neighbour, an OH bonded to three Al; at an O atom bonded to three Al, with the proton of a neighbour, an OH bonded to three Al; at an OH bonded to three Al, with that group's own hydrogen, from a start that also touches an O atom bonded to three Al; at an OH bonded to one Al, with that group's own hydrogen, from a start that also touches an O atom bonded to three Al; at an OH bonded to three Al, with that group's own hydrogen, from a start that also touches an OH bonded to one Al. A second learned potential made 176 further searches for saddles and relaxed 200 poses of the adsorbed gas. The path that is given began as the second potential's proposal. 9 of the lowest paths were then tried in DFT. The record gives one that runs downhill from the gas if there is one, and otherwise the lowest, preferring those without side reactions. Each saddle has a negative curvature in DFT, and was followed down on both sides. A lower path, or another reaction altogether, may exist. Any barrier between the gas and the path's start wasn't searched for in DFT.", "zero_point_terms": "They are harmonic, from the vibrations of 10 atoms at and around the reacting bonds, with all the others held. Each is for r²SCAN+rVV10's own states, and needn't suit a method whose value is between others. DFT's are from central differences of 0.03 Å, which soften the turning of an X–H, so that a free H₂'s or HF's reads up to about 200i cm⁻¹. "}, "known_errors": ["This sort of step missed our check against measurements. Against 4 measured apparent activation energies, of silanes with silica's OH and of water with Al–CH₃, with zero-point terms added, r²SCAN+rVV10 was off by 0.27 eV on average (31% of their mean size), and too low in 2. On the same structures the error was 0.26 eV (30%) in HSE06-D3(BJ), 0.28 eV (33%) in rev-vdW-DF2, 0.48 eV (56%) in RPBE. Of 5 differences over 0.3 eV between those cases, r²SCAN+rVV10 had the right sign in 3, and was off by 0.45 eV (55%) on average. One reference was measured in supercritical CO₂, and one is our slope through two measured rates. No barrier of a metal precursor, or on a nitride, was checked. As a rough test of energies, one molecule's ligand exchanges in r²SCAN+rVV10 released this share of a whole cycle's measured heat, which includes the film's condensation: 72% for Al₂O₃. These checks, and any counts of repeated searches, are from calculations in our DFT code, another code. On our DFT code's structures for 81 cases, VASP's barriers and energies differed from that code's by a mean 0.016 eV in r²SCAN+rVV10 (1.4% of their mean size), by 0.009 eV or less in HSE06-D3(BJ) and RPBE (under 1%), and by 0.031 eV in rev-vdW-DF2 (3%). In the 38 quickest of 64 cases that were repeated whole, r²SCAN+rVV10's values differed by a median 0.013 eV (1%). But three of those searches ended with another path or site, and had values up to fourfold, or 1.5 eV, apart.", "In 97 random steps of this kind, searched with one potential, a second search with twice the tries found a path more than 0.1 eV lower, or one with no barrier, in 16, where barriers averaged 0.9 eV. Three slower ones hadn't ended, and neither search can find a mechanism that wasn't among its routes.", "In our DFT code, a finer k-mesh moved barriers and reaction energies by under 0.01 eV on average (under 1%), and by 0.17 eV at most.", "Energies are electronic ones, extrapolated to no smearing, with no zero-point, thermal or entropy terms and no spin–orbit coupling. They hold for this slab and coverage, and the slab's size wasn't varied for this case."], "doubts": ["Some of these results are doubtful; see the notes after them."], "reacting_bonds": {"site_and_mechanism": "at an OH bonded to one Al, with that group's own hydrogen", "bonds_to_form": ["H177–F185", "W183–O170"], "bonds_to_break": ["O170–H177"], "bonds_free_to_break_or_stay": ["W183–F185"]}, "outcome": "One saddle was found on the path. The path's largest rise is from the path's end to the products apart.", "values": [{"quantity": "barrier", "definition": "The energy of the saddle less that of the path's start.", "eV": {"r²SCAN+rVV10": 0.84, "HSE06-D3(BJ)": 0.83, "rev-vdW-DF2": 0.77, "RPBE": 0.73}, "agreement": "The slab's 3 methods with dispersion span 0.07 eV, or 8% of r²SCAN+rVV10's value.", "zero_point_term_to_add_eV": {"r²SCAN+rVV10": -0.11}}, {"quantity": "saddle's energy from the gas", "definition": "The energy of the saddle less that of the reactants apart. It's negative where the saddle lies below the gas's level.", "eV": {"r²SCAN+rVV10": -0.22, "HSE06-D3(BJ)": -0.12, "rev-vdW-DF2": -0.03, "RPBE": 0.96}, "agreement": "The slab's 3 methods with dispersion agree on the sign, and span 0.19 eV, or 86% of r²SCAN+rVV10's value. RPBE, without dispersion, has the opposite sign to r²SCAN+rVV10.", "zero_point_term_to_add_eV": {"r²SCAN+rVV10": -0.04}}, {"quantity": "reverse barrier", "definition": "The energy of the saddle less that of the path's end.", "eV": {"r²SCAN+rVV10": 1.49, "HSE06-D3(BJ)": 1.63, "rev-vdW-DF2": 1.45, "RPBE": 1.29}, "agreement": "The slab's 3 methods with dispersion span 0.18 eV, or 12% of r²SCAN+rVV10's value.", "zero_point_term_to_add_eV": {"r²SCAN+rVV10": -0.05}}, {"quantity": "largest rise", "definition": "Each method's own largest rise from one state to a later one, between the reactants and the products, among the states that it calculated. In r²SCAN+rVV10 it's from the path's end to the products apart.", "eV": {"r²SCAN+rVV10": 1.05, "HSE06-D3(BJ)": 0.92, "rev-vdW-DF2": 0.94, "RPBE": 0.96}, "agreement": "The slab's 3 methods with dispersion span 0.13 eV, or 12% of r²SCAN+rVV10's value.", "zero_point_term_to_add_eV": {"r²SCAN+rVV10": -0.07}}, {"quantity": "adsorption energy", "definition": "The energy of the path's start less that of the reactants apart. It's negative where the gas binds, before it reacts. Only places near the reacting sites were searched.", "eV": {"r²SCAN+rVV10": -1.06, "HSE06-D3(BJ)": -0.95, "rev-vdW-DF2": -0.8, "RPBE": 0.23}, "agreement": "The slab's 3 methods with dispersion agree on the sign, and span 0.26 eV, or 25% of r²SCAN+rVV10's value. RPBE, without dispersion, has the opposite sign to r²SCAN+rVV10.", "zero_point_term_to_add_eV": {"r²SCAN+rVV10": 0.07}}, {"quantity": "reaction energy", "definition": "The energy of the products apart less that of the reactants apart. It's negative where the step releases energy. The surface after was relaxed from this path's end, and may not be in its lowest form.", "eV": {"r²SCAN+rVV10": -0.66, "HSE06-D3(BJ)": -0.84, "rev-vdW-DF2": -0.53, "RPBE": 0.14}, "agreement": "The slab's 3 methods with dispersion agree on the sign, and span 0.31 eV, or 47% of r²SCAN+rVV10's value. RPBE, without dispersion, has the opposite sign to r²SCAN+rVV10.", "zero_point_term_to_add_eV": {"r²SCAN+rVV10": -0.06}}, {"quantity": "reaction energy before anything leaves", "definition": "The energy of the path's end less that of the reactants apart.", "eV": {"r²SCAN+rVV10": -1.71, "HSE06-D3(BJ)": -1.75, "rev-vdW-DF2": -1.48, "RPBE": -0.34}, "agreement": "The slab's 3 methods with dispersion agree on the sign, and span 0.27 eV, or 16% of r²SCAN+rVV10's value. RPBE, without dispersion, has the same sign as r²SCAN+rVV10.", "zero_point_term_to_add_eV": {"r²SCAN+rVV10": 0.01}}, {"quantity": "desorption energy of what leaves", "definition": "The energy of the products apart less that of the path's end. It includes the surface's relaxation afterwards, and no barrier to it was searched for.", "eV": {"r²SCAN+rVV10": 1.05, "HSE06-D3(BJ)": 0.92, "rev-vdW-DF2": 0.94, "RPBE": 0.48}, "agreement": "The slab's 3 methods with dispersion agree on the sign, and span 0.13 eV, or 12% of r²SCAN+rVV10's value. RPBE, without dispersion, has the same sign as r²SCAN+rVV10.", "zero_point_term_to_add_eV": {"r²SCAN+rVV10": -0.07}}], "rate_constants": {"about": "log₁₀ of rates in s⁻¹ over one saddle at one site, by harmonic transition-state theory. Each takes its method's energies, and r²SCAN+rVV10's quantum vibrations of the atoms that the zero-point terms cover, with those under 50 cm⁻¹ raised to that. The spread is that of the methods with dispersion. It isn't the whole error, since tunnelling, other paths, anharmonic motion and the other atoms' entropy are left out. None is given where a barrier is too low for the theory, or from a molecule that the method binds by under 3kT. They haven't been checked against measurements, and aren't rates of growth or etching.", "tables": [{"of": "From the gas over the saddle. It's for a free site and an ideal gas at 1 Torr, and holds while adsorbed molecules mostly desorb again. None is given where they would mostly fill the site.", "rates": [{"celsius": 100, "log10_per_second": {"r²SCAN+rVV10": null, "HSE06-D3(BJ)": 2.3, "rev-vdW-DF2": 1.1, "RPBE": -12.2}}, {"celsius": 200, "log10_per_second": {"r²SCAN+rVV10": 3.0, "HSE06-D3(BJ)": 2.0, "rev-vdW-DF2": 1.0, "RPBE": -9.5}, "spread_in_decades": 2.0}, {"celsius": 300, "log10_per_second": {"r²SCAN+rVV10": 2.6, "HSE06-D3(BJ)": 1.7, "rev-vdW-DF2": 0.9, "RPBE": -7.7}, "spread_in_decades": 1.7}, {"celsius": 400, "log10_per_second": {"r²SCAN+rVV10": 2.4, "HSE06-D3(BJ)": 1.6, "rev-vdW-DF2": 0.9, "RPBE": -6.4}, "spread_in_decades": 1.5}]}, {"of": "From the path's start over the saddle. The molecule can desorb instead, so this doesn't rank gases by how readily they react. Another stretch of the step rises by more than this barrier, so the whole step can be slower.", "rates": [{"celsius": 100, "log10_per_second": {"r²SCAN+rVV10": 3.0, "HSE06-D3(BJ)": 3.2, "rev-vdW-DF2": 4.0, "RPBE": null}, "spread_in_decades": 1.0}, {"celsius": 200, "log10_per_second": {"r²SCAN+rVV10": 5.1, "HSE06-D3(BJ)": 5.3, "rev-vdW-DF2": 5.9, "RPBE": null}, "spread_in_decades": 0.8}, {"celsius": 300, "log10_per_second": {"r²SCAN+rVV10": 6.5, "HSE06-D3(BJ)": 6.6, "rev-vdW-DF2": 7.1, "RPBE": null}, "spread_in_decades": 0.6}, {"celsius": 400, "log10_per_second": {"r²SCAN+rVV10": 7.5, "HSE06-D3(BJ)": 7.6, "rev-vdW-DF2": 8.0, "RPBE": null}, "spread_in_decades": 0.5}]}, {"of": "Backwards from the path's end over the saddle. The molecule can desorb instead, so this doesn't rank gases by how readily they react.", "rates": [{"celsius": 100, "log10_per_second": {"r²SCAN+rVV10": -6.8, "HSE06-D3(BJ)": -8.8, "rev-vdW-DF2": -6.3, "RPBE": -4.2}, "spread_in_decades": 2.5}, {"celsius": 200, "log10_per_second": {"r²SCAN+rVV10": -2.7, "HSE06-D3(BJ)": -4.3, "rev-vdW-DF2": -2.3, "RPBE": -0.6}, "spread_in_decades": 2.0}, {"celsius": 300, "log10_per_second": {"r²SCAN+rVV10": 0.0, "HSE06-D3(BJ)": -1.3, "rev-vdW-DF2": 0.3, "RPBE": 1.7}, "spread_in_decades": 1.6}, {"celsius": 400, "log10_per_second": {"r²SCAN+rVV10": 1.9, "HSE06-D3(BJ)": 0.8, "rev-vdW-DF2": 2.2, "RPBE": 3.4}, "spread_in_decades": 1.4}]}]}, "notes": ["A separate search over sites and conformers found no product of this equation alone that lies more than 0.05 eV below this path's.", "HSE06-D3(BJ)'s exact exchange is on VASP's coarser grid (PRECFOCK = Fast). "], "states": {"about": "All of these are r²SCAN+rVV10's, unless a key names another method. An atom's number is its place in the cell, and a bonded neighbour is any atom within about 1.3 times the sum of the covalent radii, which at a saddle can be a mere contact. Energies count from the surface before the step, with any arriving gas far away. An imaginary wavenumber is from DFT's curvature along a direction that the optimiser's model gave, so its size is roughly a lower limit. Stiff vibrations are the harmonic ones above 1300 cm⁻¹, of the atoms around the reacting bonds alone. A slab's gap and edges are those of the whole thin slab at its k-points, surface states and underside included, so they aren't the material's own. Where a molecule has no bound empty level, its LUMO is a state of its box. The dipole is the whole cell's, and is positive where its positive end is on top. Bader's charges are from VASP's smooth valence density, in basins that critic2 found, and in tests lay up to 0.23 e from those of our DFT code (about 6% of Si's, and 10% of H's). ", "in_order": [{"state": "the surface before the step", "is": "a minimum", "lengths_Å": {"O170–H177": 0.96}, "stiff_vibrations_per_cm": [3880], "bonded_neighbours_Å": {"O170": "H177 0.96, Al155 1.70", "H177": "O170 0.96"}, "bader_charges_e": {"O170": -1.45, "H177": 0.63}, "gap_eV": {"r²SCAN+rVV10": 5.72, "HSE06-D3(BJ)": 6.73}, "band_edges_from_the_vacuum_eV": {"r²SCAN+rVV10": {"highest_filled": -7.48, "lowest_empty": -1.76}, "HSE06-D3(BJ)": {"highest_filled": -8.36, "lowest_empty": -1.63}}, "dipole_e_Å": -0.02}, {"state": "the arriving gas", "is": "a molecule of WF₆", "lengths_Å": {"W183–F185": 1.84}, "bonded_neighbours_Å": {"W183": "F184 1.84, F185 1.84, F188 1.84, F187 1.84, F186 1.84, F189 1.84", "F185": "W183 1.84"}, "bader_charges_e": {"W183": 3.44, "F185": -0.57}, "homo_lumo_gap_eV": {"r²SCAN+rVV10": 5.91, "HSE06-D3(BJ)": 7.31}}, {"state": "the path's start", "is": "a minimum", "energy_eV": -1.06, "lengths_Å": {"H177–F185": 2.11, "W183–O170": 2.06, "O170–H177": 0.98, "W183–F185": 1.88}, "stiff_vibrations_per_cm": [3560], "bonded_neighbours_Å": {"O170": "H177 0.98, Al155 1.86, W183 2.06", "H177": "O170 0.98", "W183": "F186 1.83, F188 1.85, F189 1.85, F184 1.86, F185 1.88, F187 2.08, O170 2.06", "F185": "W183 1.88"}, "bader_charges_e": {"O170": -1.33, "H177": 0.69, "W183": 3.4, "F185": -0.6, "sum over the atoms from the gas": -0.25}, "gap_eV": {"r²SCAN+rVV10": 2.47, "HSE06-D3(BJ)": 3.61}, "dipole_e_Å": -0.18, "other_bonds_since_the_reactants": "Al155–F187 formed"}, {"state": "the saddle", "is": "a saddle", "energy_eV": -0.22, "lengths_Å": {"H177–F185": 1.07, "W183–O170": 1.92, "O170–H177": 1.32, "W183–F185": 2.18}, "angles_deg": {"O170–H177–F185": 131, "W183–F185–H177": 80, "H177–O170–W183": 86, "F185–W183–O170": 64}, "imaginary_wavenumber_per_cm": 523, "stiff_vibrations_per_cm": [2028], "bonded_neighbours_Å": {"O170": "Al155 1.84, W183 1.92", "H177": "F185 1.07", "W183": "F186 1.83, F188 1.84, F184 1.84, F189 1.85, F187 2.03, F185 2.18, O170 1.92", "F185": "H177 1.07, W183 2.18"}, "bader_charges_e": {"O170": -1.23, "H177": 0.73, "W183": 3.35, "F185": -0.71}, "gap_eV": {"r²SCAN+rVV10": 1.98, "HSE06-D3(BJ)": 3.14}, "dipole_e_Å": -0.09, "other_bonds_since_the_reactants": "Al155–F187 formed"}, {"state": "the path's end", "is": "a minimum", "energy_eV": -1.71, "lengths_Å": {"H177–F185": 1.03, "W183–O170": 1.79, "O170–H177": 3.64, "W183–F185": 3.52}, "stiff_vibrations_per_cm": [2171], "bonded_neighbours_Å": {"O170": "Al155 1.78, W183 1.79", "H177": "F185 1.03", "W183": "O170 1.79, F188 1.83, F186 1.84, F189 1.88, F184 1.88, F187 1.91", "F185": "H177 1.03"}, "bader_charges_e": {"O170": -1.16, "H177": 0.74, "W183": 3.35, "F185": -0.8}, "gap_eV": {"r²SCAN+rVV10": 2.79, "HSE06-D3(BJ)": 3.98}, "dipole_e_Å": -0.26}, {"state": "the surface after the step", "is": "a minimum", "lengths_Å": {"W183–O170": 1.8}, "bonded_neighbours_Å": {"O170": "Al155 1.78, W183 1.80", "W183": "O170 1.80, F186 1.84, F188 1.84, F189 1.88, F184 1.88, F187 1.90"}, "bader_charges_e": {"O170": -1.17, "W183": 3.36}, "gap_eV": {"r²SCAN+rVV10": 2.66, "HSE06-D3(BJ)": 3.83}, "band_edges_from_the_vacuum_eV": {"r²SCAN+rVV10": {"highest_filled": -7.78, "lowest_empty": -5.12}, "HSE06-D3(BJ)": {"highest_filled": -8.67, "lowest_empty": -4.84}}, "dipole_e_Å": -0.26}, {"state": "the leaving gas", "is": "a molecule of HF", "lengths_Å": {"H177–F185": 0.92}, "stiff_vibrations_per_cm": [4054], "bonded_neighbours_Å": {"H177": "F185 0.92", "F185": "H177 0.92"}, "bader_charges_e": {"H177": 0.79, "F185": -0.79}, "homo_lumo_gap_eV": {"r²SCAN+rVV10": 9.71, "HSE06-D3(BJ)": 10.72}}]}, "structures": {"about": "Positions in Å of the reacting groups and the atoms that hold them, with the vacuum along +z. The slab is periodic in its plane, so two bonded atoms may be printed a cell apart. The minima and saddles are r²SCAN+rVV10's.", "the path's start": "Al155 9.13 4.17 16.18; O170 8.43 3.70 17.84; H177 7.73 3.07 18.08; W183 9.40 4.56 19.43; F184 10.93 5.58 19.68; F185 8.03 3.48 20.12; F186 10.51 3.10 19.41; F187 10.19 5.01 17.56; F188 9.34 4.96 21.23; F189 8.36 6.04 19.05", "the saddle": "Al155 9.13 4.18 16.16; O170 8.45 3.76 17.81; H177 7.62 3.23 18.69; W183 9.35 4.53 19.32; F184 10.81 5.55 19.76; F185 7.59 3.33 19.76; F186 10.36 3.00 19.48; F187 10.27 5.06 17.58; F188 9.06 4.55 21.13; F189 8.28 6.03 19.17", "the path's end": "Al155 9.12 4.15 16.01; O170 9.12 4.27 17.79; H177 6.05 2.33 18.03; W183 8.96 5.55 19.03; F184 8.87 7.17 20.00; F185 6.57 3.22 17.91; F186 10.37 5.02 20.08; F187 10.15 6.59 17.96; F188 7.80 4.70 20.17; F189 7.49 6.28 18.11"}, "notes_on_the_results": {"doubts": ["Off the path, the search met a minimum at -1.57 eV in r²SCAN+rVV10, in which bonds have already changed (Al155–F188 and O172–H177 formed, and W183–F188 lengthened by over a fifth, and O170–H177 parted). So there may be an easier way, and no value counts from it."]}, "run_times": ["search for the step's paths with the learned potential PET-MAD and D3(BJ) (189 atoms): 9,206 s on 16 vCPUs (AMD EPYC).", "first guesses at the step's saddles with the learned potential PET-MAD and D3(BJ) (189 atoms): 1,062 s on 16 vCPUs (AMD EPYC).", "searches for saddles and their ends with a learned potential, and not DFT, 3 runs (189 atoms): 39 to 904 s each on one shared H100.", "turning groups about their bonds, with no energies: 5 s on 4 vCPUs (AMD EPYC).", "relaxations with a learned potential, and not DFT, 2 runs (187 to 189 atoms): 46 to 49 s each on one shared H100.", "checks of the proposed structures with the learned potential PET-MAD and D3(BJ), 2 runs (189 atoms): 62 to 1,150 s each on 8 vCPUs (AMD EPYC, Intel Xeon).", "r²SCAN+rVV10 relaxation in VASP, with the learned potential PET-MAD choosing the steps, 10 runs (182 to 189 atoms): 527 to 2,200 s each on 32 vCPUs (AMD EPYC, Intel Xeon).", "r²SCAN+rVV10 single point in VASP, after a rough start in RPBE, 13 runs (182 to 189 atoms): 346 to 811 s each on 32 vCPUs (AMD EPYC, Intel Xeon).", "r²SCAN+rVV10 relaxation of a molecule in VASP, with the learned potential PET-MAD choosing the steps, 2 runs (2 to 7 atoms): 63 to 1,359 s each on 8 vCPUs (AMD EPYC, Intel Xeon).", "r²SCAN+rVV10 single point of a molecule in VASP, after a rough start in RPBE, 2 runs (2 to 7 atoms): 87 to 162 s each on 8 vCPUs (AMD EPYC).", "r²SCAN+rVV10 search for saddles and their ends in VASP, with the learned potential PET-MAD choosing the steps (189 atoms): 18,547 s on 32 vCPUs (AMD EPYC).", "search for the lowest product with the learned potential PET-MAD and D3(BJ) (189 atoms): 967 s on 16 vCPUs (AMD EPYC).", "rev-vdW-DF2 single point of a molecule in VASP, after a rough start in RPBE, 2 runs (2 to 7 atoms): 55 to 128 s each on 8 vCPUs (AMD EPYC).", "RPBE single point of a molecule in VASP, after a rough start in RPBE, 2 runs (2 to 7 atoms): 29 to 72 s each on 8 vCPUs (AMD EPYC).", "HSE06-D3(BJ) single point of a molecule in VASP, after a rough start in RPBE, 2 runs (2 to 7 atoms): 28 to 55 s each on 8 vCPUs (AMD EPYC).", "rev-vdW-DF2 single point in VASP, after a rough start in RPBE, 6 runs (182 to 189 atoms): 296 to 690 s each on 16 vCPUs (AMD EPYC, Intel Xeon).", "RPBE single point in VASP, after a rough start in RPBE, 6 runs (182 to 189 atoms): 245 to 386 s each on 16 vCPUs (AMD EPYC).", "HSE06-D3(BJ) single point in VASP, after a rough start in RPBE, 6 runs (182 to 189 atoms): 818 to 3,270 s each on 32 vCPUs (AMD EPYC, Intel Xeon).", "r²SCAN+rVV10 force constants by finite differences in VASP, 6 runs (182 to 189 atoms): 4,240 to 31,326 s each on 32 vCPUs (AMD EPYC, Intel Xeon).", "r²SCAN+rVV10 force constants by finite differences in VASP, 2 runs (2 to 7 atoms): 447 to 1,571 s each on 8 vCPUs (AMD EPYC, Intel Xeon)."]}